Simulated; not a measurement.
{"formula": "RbHgClF2", "space_group": "P4/mmm", "property": "orbital make-up of the electronic states", "method": {"name": "r²SCAN, with Löwdin's projections of the states", "program": "our DFT code", "known_error": "In our tests on 61 crystals, our DFT code and VASP agreed within 0.05 eV on a centre and 1 point on a share nine times in ten, but another choice of orbitals often changes a share by 10 to 60% of itself, and typically moves a centre by 0.1 eV, or by 0.3 for an early metal's d and 0.7 for a metal's p."}, "notes": ["Our DFT code projects the states on free atoms' orbitals, made orthogonal by Löwdin's method, and our own script averages over energy, so counts and shares are approximate.", "A shell's centre is the mean energy of the middle 80% of its filled states, over all its element's atoms, and its marks are the means around their 10% and 90% points. Its count includes its share of the bonds, so a formally empty shell has one too.", "What a shell has below the lowest energy that is counted, as in the 2s bands of N, O and F, is left out, so its count can be short.", "Energies are from the valence-band top, and states are counted down to −12 eV, or −17 for Rb 4p and Hg 5d. A shell may have gaps between its marks, so its centre is a mean and needn't be a level. Weight in a distant band can pull a mark far out, and the centre too.", "The shares of the highest filled and the lowest empty state are means over any states that are degenerate with them. Those within 0.3 eV can differ, since a flatter band nearby can outweigh that state.", "These states are calculated without spin–orbit coupling, which would split Hg 5d and Rb 4p."], "caution": "Some of these results are doubtful; see the notes after them.", "structure": {"cell": {"a": 4.612, "c": 5.192}, "sites": [["Rb", "1a", 0, 0, 0], ["Hg", "1d", 0.5, 0.5, 0.5], ["Cl", "1c", 0.5, 0.5, 0], ["F", "2e", 0, 0.5, 0.5]], "relaxed_in": "r²SCAN", "starting_structure": "a calculated one from the Alexandria database"}, "values": {"filled_shells": {"Rb 4p": {"electrons_per_atom": 6.0, "centre_eV": -9.35, "lower_mark_eV": -9.5, "upper_mark_eV": -9.3}, "Hg 5d": {"electrons_per_atom": 9.9, "centre_eV": -5.01, "lower_mark_eV": -6.2, "upper_mark_eV": -2.2}, "Cl 3p": {"electrons_per_atom": 5.7, "centre_eV": -2.47, "lower_mark_eV": -5.3, "upper_mark_eV": -1.5}, "F 2p": {"electrons_per_atom": 5.7, "centre_eV": -2.59, "lower_mark_eV": -5.1, "upper_mark_eV": -1.6}}, "shares_within_0.3_eV_of_the_valence_band_top_percent": {"F 2p": 41, "Hg 5d": 30, "Cl 3p": 28, "the rest": 1}, "shares_within_0.3_eV_of_the_conduction_band_bottom_percent": {"F 2p": 3, "Cl 3p": 2, "the rest": 95}, "shares_of_the_highest_filled_state_percent": {"Cl 3p": 44, "Hg 5d": 28, "F 2p": 27, "the rest": 1}, "shares_of_the_lowest_empty_state_percent": {"the rest": 100}}, "ground_state": {"method": "r²SCAN", "program": "our DFT code", "energy_above_hull_meV_per_atom": 61, "magnetic_order": "none"}, "notes_on_the_results": {"notes": ["The highest energy at which Rb 4p holds most of the states is −9.27 eV, and the next band begins 2.70 eV above that.", "The rest of the states lies in shells that aren't named, such as most elements' outer s, or in no orbital, as between the atoms. At the conduction-band bottom it is so large that the named shells are a poor description. Most metals' empty p shells aren't projected on, so their neighbours' counts and shares take in part of that weight.", "The remaining notes are on the crystal's structure and ground state.", "At its size, the gap in r²SCAN is typically 20 to 40% too narrow, by our tests, and can be under half the real one."]}, "run_times": {"this_property": ["Our DFT code, r²SCAN single point with density of states (5 atoms, 294 k-points, 1,584-point k-mesh for the density of states): 13 s on 4 vCPUs (Intel Xeon)."]}}